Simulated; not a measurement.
{"material": "amorphous SiO₂/largely crystalline HfO₂ with an oxide layer of 75% Po and 25% Ra", "family": "dipole layers between amorphous silica and largely crystalline hafnia", "design": {"dopant": "Ra", "codopant": "Po", "share": 75}, "added_cations_1e14_per_cm2": {"Po": 5.44, "Ra": 1.81}, "method": "Learned potentials made this structure. NEP89 quenched the two films, and PET-MAD relaxed them, and then, with every mass set to 25 u, melted the middle of the stack at 5000 K, held it at 3200 K for 4.5 ps, cooled it to 1400 K in 9 ps and then to 100 K, and relaxed it. r²SCAN at 500 eV (PAW, Γ point, dipole correction) then relaxed it for up to 12 steps, towards 0.12 eV/Å. Atoms tagged 0 stayed where the potentials put them, and those tagged 2 moved as one body. The undoped stacks' and crystalline oxides' values were calculated beforehand in the DFT code, with the same PAW files. A threshold shift is the vacuum step of a blank, which is the same stack with a layer of HfO₂, less this stack's.", "check_against_measurements": "This method missed its check: for six elements, differences between mean shifts were 0.32 V off, where 0.25 was allowed and predicting no change gives 0.44. That supports a large change's direction, and not its size. The other quantities are unchecked. No measured shift was compared for Po. No measured shift was compared for Ra.", "limits": "There is no silicon channel, gate metal or fixed charge, and the layer was put at the interface by hand. The potentials have no explicit long-range electrostatics. PET-MAD's energies favour large dipoles more than r²SCAN's do, so it probably exaggerates differences between layers. The slab's free faces can set its gap. The melt's height is fixed by an assumed volume for each oxide, which the added thickness mostly repeats.", "note": "This is one small glass. Its step scatters from glass to glass by 0.6 to 1.2 V, depending on the layer, so only the mean of many is a prediction. A state's shares are as the DFT code divides it among the atoms, and another division would give other shares.", "zero_of_the_shifts": "The blank only adds HfO₂ to HfO₂, which should shift nothing, yet its vacuum step lies 0.26 ± 0.05 V from that of the stack with no layer, for an unknown cause. So the zero of these shifts is unsure by about that much, and those from the blank were mostly more negative than the measured ones.", "threshold_shift_of_all_cells_V": {"mean": -1.266, "standard_error": 0.074, "cells": 126, "mean_from_the_stack_with_no_layer": -0.997}, "r2SCAN": {"vacuum_step_hafnia_less_silica_eV": 1.099, "slab_gap_eV": 2.087, "highest_filled_state_shares": {"Si": 0.0, "O": 0.95, "Hf": 0.04, "Po": 0.0, "Ra": 0.0}, "lowest_empty_state_shares": {"Si": 0.0, "O": 0.45, "Hf": 0.06, "Po": 0.47, "Ra": 0.02}, "threshold_shift_V": -2.626, "largest_force_left_eV_per_angstrom": 0.26, "dopants": {"Po": {"effective_coordination_number": 3.5, "oxygen_bond_angstrom": 2.072, "share_of_its_oxygens_on_Si": 0.41, "share_of_its_oxygens_on_Hf": 0.59}, "Ra": {"effective_coordination_number": 7.06, "oxygen_bond_angstrom": 2.784, "share_of_its_oxygens_on_Si": 0.18, "share_of_its_oxygens_on_Hf": 0.88}}, "Si_O_Si_bridges": 37, "oxygens_on_one_Si": 21, "O_O_bonds": 0}, "structure_from_the_learned_potentials": {"cell_angstrom": [10.5, 10.5, 30.0], "elements": "Si Si O O Si O Si O Si Si O O O O O O Si O O Si O O Si O O O O O Si O O O O Si O O Si Si O O Si O Si Si O O Si Si O O O O O O Si O O O O O O O Si O O Si O Si Si O O Si O O O Hf Hf O Hf Hf O Hf Hf O O O O O O Hf O O O O O O O O O Hf Hf O O O Hf Hf O O O Hf O O O O Hf O Hf O O Hf Hf O Hf Hf Hf Hf O O O O O Hf O Hf O O O O O Hf O O O Hf O O O Po Po O O Po O O Ra Po O O O Ra Po O Po O O O", "tags": "1010111100011110001000011011000000011001111000111010100111000110000100011122122211121221221112212221211211121222212111221211212111222211212111221111111111111111111111", "positions_angstrom": [[5.209, 0.178, 15.091], [3.743, 7.962, 6.352], [3.048, 8.041, 16.838], [6.683, 7.696, 8.247], [6.468, 6.618, 12.296], [1.408, 7.782, 9.862], [6.512, 9.704, 12.437], [2.698, 5.597, 9.367], [7.82, 4.75, 7.405], [2.595, 2.684, 7.681], [5.491, 1.182, 6.518], [7.744, 3.901, 11.248], [1.016, 9.792, 15.115], [5.573, 10.424, 13.549], [5.827, 9.883, 10.922], [7.615, 5.301, 8.924], [2.109, 6.927, 8.661], [10.08, 1.79, 8.518], [6.209, 6.659, 10.676], [6.416, 6.373, 9.132], [4.412, 10.348, 8.48], [3.906, 3.559, 8.001], [4.159, 0.345, 6.944], [3.27, 9.392, 10.716], [9.744, 9.488, 17.497], [9.396, 4.462, 7.242], [4.66, 2.878, 12.889], [4.034, 1.346, 10.754], [6.806, 7.455, 6.635], [1.114, 6.364, 7.529], [6.284, 1.548, 9.015], [2.072, 2.208, 9.118], [2.573, 7.153, 5.5], [4.028, 4.717, 9.122], [5.128, 5.672, 8.469], [0.093, 1.95, 10.868], [8.918, 8.736, 9.651], [6.64, 1.864, 7.449], [7.368, 5.939, 6.38], [2.234, 2.869, 11.995], [0.684, 2.554, 12.246], [6.118, 1.27, 15.82], [1.657, 9.201, 10.687], [9.496, 8.738, 6.707], [3.752, 9.564, 6.052], [1.523, 3.654, 7.008], [2.487, 7.364, 18.303], [0.765, 1.372, 9.529], [4.294, 3.966, 10.54], [0.493, 5.216, 5.312], [6.277, 8.114, 12.813], [6.892, 3.44, 7.172], [0.877, 9.376, 12.095], [9.544, 8.254, 8.268], [1.056, 6.641, 5.937], [8.875, 7.618, 10.73], [8.51, 10.212, 9.789], [1.05, 10.303, 9.616], [3.296, 7.754, 7.916], [2.926, 1.389, 6.791], [8.011, 1.134, 7.052], [0.172, 1.54, 13.391], [3.811, 2.737, 11.545], [10.473, 7.84, 5.755], [5.292, 7.533, 6.02], [9.605, 1.288, 7.024], [10.063, 10.273, 6.642], [4.459, 10.399, 10.165], [0.107, 3.94, 6.304], [7.954, 8.522, 6.165], [10.096, 2.412, 5.915], [10.404, 6.608, 14.345], [6.796, 1.676, 11.996], [8.539, 0.268, 20.24], [2.046, 4.014, 22.871], [8.766, 0.513, 24.253], [0.022, 0.702, 16.88], [4.764, 7.519, 22.677], [3.519, 0.515, 24.262], [6.18, 2.265, 23.152], [6.92, 2.025, 18.498], [6.481, 3.656, 12.878], [6.915, 2.858, 16.708], [10.017, 4.017, 22.667], [1.226, 2.39, 20.988], [10.016, 0.516, 22.671], [4.815, 2.269, 24.629], [3.606, 0.552, 15.193], [4.765, 0.519, 22.675], [0.933, 5.765, 23.152], [6.959, 9.157, 18.369], [6.202, 9.18, 20.911], [10.316, 1.607, 18.602], [10.014, 7.516, 22.668], [2.045, 7.517, 22.872], [2.164, 3.194, 18.519], [10.063, 2.268, 24.627], [7.623, 9.266, 24.676], [7.623, 5.761, 24.682], [4.916, 8.944, 17.855], [6.18, 9.265, 23.155], [8.968, 2.928, 16.594], [6.184, 2.051, 21.007], [2.373, 2.266, 24.688], [6.868, 7.502, 20.049], [9.762, 1.758, 20.418], [6.472, 5.709, 20.9], [2.374, 9.266, 24.687], [7.656, 3.302, 14.436], [3.518, 7.516, 24.264], [7.295, 0.515, 22.861], [4.765, 4.023, 22.677], [2.045, 0.516, 22.874], [0.874, 9.263, 21.037], [0.932, 2.265, 23.156], [8.792, 7.284, 19.935], [5.02, 5.146, 17.984], [1.0, 5.76, 20.924], [10.064, 9.262, 24.627], [8.769, 7.512, 24.254], [6.792, 3.778, 20.16], [7.622, 2.263, 24.676], [6.674, 0.453, 19.772], [9.911, 9.978, 13.611], [0.932, 9.265, 23.156], [9.662, 3.106, 14.73], [7.295, 4.015, 22.862], [5.571, 5.494, 12.986], [5.182, 3.963, 16.434], [3.374, 8.37, 19.2], [7.292, 7.513, 22.869], [3.518, 4.015, 24.263], [10.064, 5.763, 24.624], [8.768, 4.013, 24.252], [8.35, 6.869, 17.079], [0.998, 2.455, 15.832], [4.815, 5.766, 24.639], [6.98, 4.582, 18.252], [2.372, 5.766, 24.683], [0.122, 7.549, 20.522], [5.601, 7.053, 18.44], [9.293, 0.576, 15.202], [4.817, 9.268, 24.633], [6.178, 5.763, 23.16], [3.034, 5.828, 18.35], [8.124, 9.936, 12.681], [0.193, 6.472, 12.732], [2.572, 8.594, 14.876], [8.166, 8.71, 16.53], [4.692, 3.96, 19.52], [9.951, 5.169, 15.007], [2.88, 2.126, 16.591], [5.295, 9.243, 15.901], [7.984, 6.011, 12.683], [9.819, 5.041, 17.971], [2.522, 4.104, 20.262], [9.539, 8.02, 14.493], [0.927, 7.374, 18.632], [8.741, 3.416, 20.204], [2.937, 0.194, 20.371], [9.461, 5.55, 11.392], [4.86, 0.189, 18.681], [7.876, 1.891, 10.386], [2.025, 0.53, 17.446], [1.386, 6.908, 15.018], [10.266, 3.833, 12.672]]}, "structure_after_r2SCAN": {"cell_angstrom": [10.5, 10.5, 30.0], "elements": "Si Si O O Si O Si O Si Si O O O O O O Si O O Si O O Si O O O O O Si O O O O Si O O Si Si O O Si O Si Si O O Si Si O O O O O O Si O O O O O O O Si O O Si O Si Si O O Si O O O Hf Hf O Hf Hf O Hf Hf O O O O O O Hf O O O O O O O O O Hf Hf O O O Hf Hf O O O Hf O O O O Hf O Hf O O Hf Hf O Hf Hf Hf Hf O O O O O Hf O Hf O O O O O Hf O O O Hf O O O Po Po O O Po O O Ra Po O O O Ra Po O Po O O O", "tags": "1010111100011110001000011011000000011001111000111010100111000110000100011122122211121221221112212221211211121222212111221211212111222211212111221111111111111111111111", "positions_angstrom": [[5.309, 0.148, 15.059], [3.743, 7.962, 6.352], [3.074, 8.314, 16.698], [6.683, 7.696, 8.247], [6.553, 6.606, 12.28], [1.405, 7.78, 9.849], [6.537, 9.694, 12.402], [2.694, 5.59, 9.358], [7.82, 4.75, 7.405], [2.595, 2.684, 7.681], [5.491, 1.182, 6.518], [7.73, 3.87, 11.176], [1.101, 9.934, 15.012], [5.544, 10.38, 13.478], [5.847, 9.848, 10.875], [7.615, 5.301, 8.924], [2.109, 6.927, 8.661], [10.08, 1.79, 8.518], [6.237, 6.663, 10.67], [6.416, 6.373, 9.132], [4.412, 10.348, 8.48], [3.906, 3.559, 8.001], [4.159, 0.345, 6.944], [3.289, 9.365, 10.692], [9.928, 9.35, 17.436], [9.396, 4.462, 7.242], [4.651, 2.866, 12.888], [4.037, 1.329, 10.744], [6.806, 7.455, 6.635], [1.114, 6.364, 7.529], [6.284, 1.548, 9.015], [2.072, 2.208, 9.118], [2.573, 7.153, 5.5], [4.028, 4.717, 9.122], [5.128, 5.672, 8.469], [0.094, 1.872, 10.865], [8.915, 8.754, 9.644], [6.64, 1.864, 7.449], [7.368, 5.939, 6.38], [2.233, 2.849, 11.948], [0.681, 2.563, 12.209], [6.234, 1.282, 15.666], [1.675, 9.203, 10.66], [9.496, 8.738, 6.707], [3.752, 9.564, 6.052], [1.523, 3.654, 7.008], [2.592, 7.365, 18.052], [0.774, 1.349, 9.515], [4.304, 3.949, 10.527], [0.493, 5.216, 5.312], [6.364, 8.1, 12.793], [6.892, 3.44, 7.172], [0.907, 9.436, 12.048], [9.544, 8.254, 8.268], [1.056, 6.641, 5.937], [8.876, 7.637, 10.711], [8.517, 10.236, 9.721], [1.089, 10.286, 9.545], [3.296, 7.754, 7.916], [2.926, 1.389, 6.791], [8.011, 1.134, 7.052], [0.14, 1.626, 13.394], [3.816, 2.723, 11.541], [10.473, 7.84, 5.755], [5.292, 7.533, 6.02], [9.605, 1.288, 7.024], [10.063, 10.273, 6.642], [4.468, 10.383, 10.161], [0.107, 3.94, 6.304], [7.954, 8.522, 6.165], [10.096, 2.412, 5.915], [10.618, 6.701, 14.2], [6.73, 1.638, 11.945], [8.662, 0.15, 20.1], [2.157, 3.854, 22.744], [8.877, 0.353, 24.126], [0.134, 0.566, 16.786], [4.876, 7.359, 22.551], [3.63, 0.355, 24.136], [6.291, 2.105, 23.026], [7.007, 1.902, 18.384], [6.504, 3.609, 12.844], [7.001, 2.84, 16.667], [10.128, 3.857, 22.54], [1.337, 2.245, 20.84], [10.127, 0.356, 22.544], [4.926, 2.109, 24.502], [3.7, 0.465, 15.224], [4.876, 0.359, 22.548], [1.044, 5.605, 23.026], [7.131, 9.045, 18.28], [6.315, 9.061, 20.798], [10.312, 1.584, 18.419], [10.125, 7.356, 22.541], [2.156, 7.357, 22.746], [2.145, 3.346, 18.373], [10.174, 2.108, 24.5], [7.734, 9.106, 24.55], [7.734, 5.601, 24.555], [5.058, 8.833, 17.766], [6.291, 9.105, 23.028], [9.007, 3.056, 16.474], [6.264, 1.926, 20.886], [2.484, 2.106, 24.561], [7.006, 7.374, 19.998], [9.85, 1.645, 20.27], [6.596, 5.571, 20.804], [2.485, 9.106, 24.56], [7.785, 3.338, 14.283], [3.629, 7.356, 24.138], [7.406, 0.355, 22.734], [4.876, 3.863, 22.55], [2.156, 0.356, 22.748], [0.984, 9.116, 20.906], [1.044, 2.105, 23.03], [8.935, 7.163, 19.831], [5.08, 5.098, 17.866], [1.19, 5.553, 20.738], [10.176, 9.102, 24.5], [8.88, 7.352, 24.127], [6.862, 3.66, 20.041], [7.733, 2.103, 24.549], [6.784, 0.339, 19.693], [9.923, 10.005, 13.608], [1.043, 9.105, 23.029], [9.77, 3.283, 14.701], [7.406, 3.855, 22.736], [5.671, 5.462, 12.944], [5.248, 3.885, 16.332], [3.514, 8.234, 19.056], [7.403, 7.353, 22.742], [3.629, 3.855, 24.137], [10.175, 5.603, 24.497], [8.879, 3.853, 24.125], [8.487, 6.743, 16.9], [1.051, 2.488, 15.775], [4.926, 5.606, 24.512], [7.059, 4.47, 18.154], [2.483, 5.606, 24.557], [0.276, 7.417, 20.398], [5.78, 6.954, 18.383], [9.289, 0.461, 15.219], [4.928, 9.108, 24.506], [6.289, 5.603, 23.033], [3.199, 5.892, 17.777], [8.137, 9.985, 12.597], [0.316, 6.501, 12.566], [2.707, 8.83, 14.762], [8.295, 8.607, 16.538], [4.73, 3.914, 19.399], [10.178, 5.268, 14.872], [2.861, 2.211, 16.629], [5.5, 9.202, 15.821], [8.075, 6.015, 12.632], [9.97, 4.919, 18.036], [2.591, 3.923, 20.281], [9.685, 8.057, 14.337], [1.064, 7.287, 18.505], [8.811, 3.287, 20.111], [3.091, 0.066, 20.287], [9.526, 5.583, 11.347], [5.016, 0.07, 18.558], [7.856, 1.877, 10.396], [2.129, 0.572, 17.453], [1.599, 7.077, 14.767], [10.296, 3.891, 12.513]]}, "run_times": ["melt and quench of 2 cells with the learned potential PET-MAD, 64 runs (166 atoms): 2,063 to 6,003 s each on 4 vCPUs (AMD EPYC, Intel Xeon).", "r²SCAN relaxation, 128 runs (166 atoms): 557 to 3,109 s each on 16 vCPUs (AMD EPYC, Intel Xeon).", "HSE06 single point, 4 runs (166 atoms): 847 to 1,569 s each on 16 vCPUs (AMD EPYC, Intel Xeon)."]}